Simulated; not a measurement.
{"formula": "Cs3KMn2Br8", "space_group": "P-3m1", "property": "magnetic ground state among collinear orders", "method": {"name": "r²SCAN+U+rVV10 (U = 1.7 eV on Mn)", "program": "dft", "known_error": "On oxides and halides with a U in our tests, it told rightly whether a magnet has a net moment or is an antiferromagnet in 158 of 184, missed measured ordered moments by 0.3 μB on average, and gave an order to 10 of 11 that really have none. Its competing phases and elements may have used any of our builds. Put on one zero, their energies agreed within 0.13 meV per atom in nine of ten, but about one magnetic run in fifty ended in another state."}, "notes": ["The moments are spins alone, and a site's is that within a sphere whose radius is about 0.4 of its atom's shortest bond.", "In our tests on five chlorides and bromides, the gap in r²SCAN with a U was up to 1.5 eV too narrow."], "caution": "Some of these results are doubtful; see the notes after them.", "structure": {"cell": {"a": 7.867, "c": 10.172}, "sites": [["Cs", "1a", 0, 0, 0], ["Cs", "2d", "1/3", "2/3", 0.3882], ["K", "1b", 0, 0, 0.5], ["Mn", "2d", "1/3", "2/3", 0.8108], ["Br", "2d", "1/3", "2/3", 0.0509], ["Br", "6i", 0.1684, 0.8316, 0.7007]], "relaxed_in": "r²SCAN+U+rVV10 (U = 1.7 eV on Mn)", "starting_structure": "a calculated one from the Alexandria database"}, "values": {"magnetic_order": "antiferromagnetic", "kind_of_order_is_decided_in_this_method": true, "net_moment_μB_per_formula_unit": 0.0, "site_moments_μB": {"Mn": [4.37, -4.37]}, "list_of_orders": [{"order": "the ground state's order (spins opposed in 2/3 of the Mn–Mn pairs at 5.95 Å and 2/3 at 7.79 Å)", "energy_meV_per_magnetic_atom": -0.7}, {"order": "spins opposed in 1/3 of the Mn–Mn pairs at 5.95 Å and 2/3 at 7.79 Å", "energy_meV_per_magnetic_atom": -0.6}, {"order": "spins opposed in 2/3 of the Mn–Mn pairs at 5.95 Å and 1/3 at 7.79 Å", "energy_meV_per_magnetic_atom": -0.6}, {"order": "spins opposed in 1/3 of the Mn–Mn pairs at 5.95 Å and 1/3 at 7.79 Å", "energy_meV_per_magnetic_atom": -0.6}, {"order": "spins opposed in all of the Mn–Mn pairs at 5.95 Å and all at 7.79 Å", "energy_meV_per_magnetic_atom": -0.4}, {"order": "parallel spins", "energy_meV_per_magnetic_atom": 0}]}, "ground_state": {"method": "r²SCAN+U+rVV10", "program": "dft", "energy_above_hull_meV_per_atom": 69}, "notes_on_the_results": {"notes": ["By their coarse meshes of k-points, the list's energies can be several meV off.", "The lowest orders that were compared lie within 1 meV per magnetic atom of each other, so in this method the crystal would order only below about 10 K, if at all, unless other pairs of spins couple more strongly.", "Spins are opposed in 2/3 of the Mn–Mn pairs at 5.95 Å and in 2/3 at 7.79 Å. The spins form alternating (102) layers, 4.1 Å apart.", "This is the lowest state found from eight collinear starts. The list's distances and energies, per Mn, are from rougher runs with fewer k-points, on the structure relaxed from parallel spins. With the full k-points, and relaxed only where that promised a gain, this state lies 0.7 meV per Mn below parallel spins. Relaxing this order promised next to no gain, so its structure is the one to which the parallel start relaxed. The list leaves out further states, from −0.3 up."]}}